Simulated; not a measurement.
{"formula": "RbSn2Br5", "space_group": "I4/mcm", "property": "an insulator's quasiparticle gap, as photoemission measures it", "method": {"name": "G₀W₀, starting from the crystal as relaxed in r²SCAN+rVV10", "program": "dft", "settings": {"start": "PBE"}, "as_run": ["G₀W₀ from PBE, by the DFT code, on the structure that r²SCAN+rVV10 relaxed in the DFT code, with the screening's full dependence on frequency and without spin–orbit coupling or phonons."], "by_quantity": ["band gap, least direct gap: G₀W₀ from PBE"], "in_general": "One step of many-body perturbation theory corrects a starting functional's band edges for screened exchange and correlation. Excitons, phonons and spin–orbit coupling, which usually lower absorption edges, are left out. Started from r²SCAN it averaged 0.1 eV above 24 simple solids' measured gaps, and started from HSE06 0.3, scattering by 0.2. From r²SCAN, shallow filled d levels left gaps too narrow, by 1.4 eV in CuCl and 0.5 in ZnO, probably partly because our basis is incomplete. The DFT code calculates the quasiparticle levels. Our own scripts extrapolate them in plane waves and k-points, interpolate the corrections onto the crystal's denser bands, and for heavy atoms may estimate spin–orbit coupling from its effect in r²SCAN.", "caveats": ["One step of GW depends on its start. From PBE it usually leaves gaps too narrow, most with shallow filled d levels, or where it more than doubles PBE's gap."]}, "notes": ["G₀W₀ from PBE, by the DFT code, on the structure that r²SCAN+rVV10 relaxed in the DFT code, with the screening's full dependence on frequency and without spin–orbit coupling or phonons."], "caution": "Some of these results are doubtful; see the notes after them.", "structure": {"cell": {"a": 8.355, "c": 14.604}, "sites": [["Rb", "4a", 0, 0, 0.25], ["Sn", "8h", 0.1777, 0.6777, 0], ["Br", "4c", 0, 0, 0], ["Br", "16l", 0.1605, 0.6605, 0.364]], "relaxed_in": "r²SCAN+rVV10", "starting_structure": "a calculated one from the Materials Project"}, "values": {"band_gap_by_G₀W₀_from_PBE_in_eV": 3.77, "least_direct_gap_by_G₀W₀_from_PBE_in_eV": 4.0, "excess_of_the_least_direct_gap_over_the_band_gap_by_G₀W₀_from_PBE_in_eV": 0.23}, "notes_on_the_results": {"notes": ["Band gap by G₀W₀: 3.77 eV, indirect, from a point near k = (0.3, 0.3, 1) to a point near k = (0, 0, 0.6). The least direct gap is 4.00 eV, at a point near k = (0.07, 0.07, 1). Here k is in the reciprocal axes of the conventional cell.", "In PBE, G₀W₀'s two edge states lie 2.27 eV apart. With bare exact exchange in place of PBE's exchange and correlation they would lie 8.5 eV apart, so screening takes back 4.8 eV. The quasiparticles' weights Z are 0.76 at the top and 0.79 at the bottom.", "Convergence: 16 k-points, with the screening and the empty bands cut off at 100 eV, give an unconverged 3.45 eV. Extrapolating the mesh, from 8 and 16 points, changes that by −0.02 eV. Extrapolating the basis, by runs with harder PAW files and cutoffs of up to 260 eV on a coarser mesh, and by a remainder that is fitted to higher cutoffs in small cells, changes it by +0.34 eV. An edge lies between the mesh's points, where the correction is interpolated. The numerical error is about ±0.08 eV, mostly from the basis.", "Spin–orbit coupling narrows r²SCAN's gap by 0.07 eV."], "on_the_method": {"caveats": ["An edge lies between the mesh's points, where the correction is interpolated. The numerical error is about ±0.08 eV, mostly from the basis."], "uncertainty_of_the_calculation": {"band gap": "0.08 eV"}}}, "run_times": {"this_calculation": ["G₀W₀@PBE quasiparticle energies with their ground state, 3 runs (16 atoms): from 94 s (1 k-point, 1,229 bands, 100 eV screening cutoff) to 9.1 min (2×2×2 k-mesh, 1,229 bands, 100 eV screening cutoff) on 4 vCPUs, summing to 17 min.", "G₀W₀@PBE quasiparticle energies with their ground state, 2 runs (16 atoms): 98 s (1 k-point, 2,591 bands, 165 eV screening cutoff) and 6.2 min (16 k-points, 1,229 bands, 100 eV screening cutoff) on 16 vCPUs.", "G₀W₀@PBE quasiparticle energies with their ground state (16 atoms, 1 k-point, 4,990 bands, 260 eV screening cutoff): 12 min on 60 vCPUs (Intel Xeon).", "r²SCAN+rVV10 single point with band energies (16 atoms, 16 k-points, bands at 2 k-points): 11 s on 4 vCPUs (AMD EPYC).", "r²SCAN single point, 2 runs (16 atoms): 10 s (16 k-points) and 15 s (75 k-points) on 4 vCPUs (AMD EPYC).", "r²SCAN single point with band energies (16 atoms, 16 k-points, bands at 38 k-points): 8 s on 16 vCPUs (AMD EPYC).", "r²SCAN single point with band energies, 5 runs (16 atoms, 16 k-points): from 11 s (bands at 3 k-points) to 17 s (bands at 15 k-points) on 4 vCPUs (AMD EPYC), summing to 69 s.", "r²SCAN+SOC single point with band energies (16 atoms, 16 k-points, with a search for the band edges over many further k-points): 45 s on 16 vCPUs (AMD EPYC).", "Together these used 15 vCPU-hours."]}}